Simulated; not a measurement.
{"formula": "YIr2Si2", "space_group": "I4/mmm", "property": "Raman spectrum", "method": {"name": "harmonic modes at Γ, from force constants by perturbation theory in r²SCAN", "program": "The DFT code, with our own scripts for the modes and their symmetries", "known_error": "In our tests on 8 metals, half of 23 measured Raman lines were met within 2.1%, but three were 13 to 15% off."}, "notes": ["Only a few kinds of bond are examined in naming a mode's motion, so it may also stretch others.", "The lines' areas aren't calculated.", "The k-points can move a metal's low modes far: in our tests a denser mesh raised one by half in one metal, and made a large imaginary one real in another.", "The values leave out spin–orbit coupling."], "caution": "Some of these results are doubtful; see the notes after them.", "values": {"lines_allowed_by_symmetry": 4, "strongest_line_cm-1": null, "strongest_line_percent_of_area": null, "strongest_line_efficiency_1e-9_per_cm_per_sr": null, "total_efficiency_1e-9_per_cm_per_sr": null, "lines": [{"frequency_cm-1": 109, "symmetry": "B1g", "kinetic_energy_and_motion": "Ir 100%"}, {"frequency_cm-1": 181, "symmetry": "Eg", "kinetic_energy_and_motion": "Ir 90%"}, {"frequency_cm-1": 365, "symmetry": "Eg", "kinetic_energy_and_motion": "Si 90%; stretches Ir–Si"}, {"frequency_cm-1": 486, "symmetry": "A1g", "kinetic_energy_and_motion": "Si 100%; stretches Si–Si and Ir–Si"}], "optical_modes_by_where_symmetry_allows_them": {"Raman": "A1g + B1g + 2Eg", "infrared": "2A2u + 2Eu"}}, "structure": {"cell": {"a": 4.061, "c": 9.936}, "sites": [["Y", "2a", 0, 0, 0], ["Ir", "4d", 0, 0.5, 0.25], ["Si", "4e", 0, 0, 0.3778]], "relaxed_in": "r²SCAN", "starting_structure": "a calculated one from the Materials Project"}, "ground_state": {"method": "r²SCAN", "program": "dft", "energy_above_hull_meV_per_atom": 0, "magnetic_order": "none"}, "notes_on_the_results": {"notes": ["In r²SCAN the crystal has no gap, so any laser would be in resonance.", "A separate calculation of its harmonic spectrum, by frozen waves, found no imaginary mode at its own wavevectors.", "The remaining notes are on the crystal's structure and ground state.", "Learned potentials relaxed some other structures of this formula and put them higher, and DFT didn't calculate them, so one may still be lower."]}, "run_times": {"this_property": ["r²SCAN DFPT Γ-point phonons with their ground state (5 atoms, 1,125 k-points): 1.7 min on 16 vCPUs (AMD EPYC)."]}}